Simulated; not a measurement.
{"formula": "Sc3Mn2Co7", "space_group": "R-3m", "property": "plasma frequency and Fermi velocity", "method": {"name": "r²SCAN", "program": "The DFT code and BoltzTraP2 26.3.1", "known_error": "In our tests on 28 metals, its plasma frequencies missed the measured ones by 13% in the median and were mostly too high, most of all in the magnets Fe and FeSn, at 1.7 and 2.6 times the measured."}, "notes": ["BoltzTraP2 interpolated the bands from 396 irreducible k-points. The sums over the Fermi surface are at 300 K, without spin–orbit coupling. The plasma frequency is Drude's, unscreened. All electrons are taken to have one mean free path λ, which isn't calculated. Correlations that make electrons heavier are left out.", "These are the figures of the magnetic order that is given, and can change much with that order.", "The remaining notes are on the crystal's structure and ground state.", "r²SCAN puts the magnetic metals Cr, Fe and Co too low in energy beside many of their compounds, so one that has been made can seem unstable, most of all where that element is among its competing phases.", "r²SCAN can give a metal moments that are too large, or that the real one lacks, and can choose the wrong order."], "structure": {"cell": {"a": 4.946, "c": 23.476}, "sites": [["Sc", "3a", 0, 0, 0], ["Sc", "6c", 0, 0, 0.1415], ["Mn", "6c", 0, 0, 0.3339], ["Co", "3b", 0, 0, 0.5], ["Co", "18h", 0.1646, 0.8354, 0.2472]], "relaxed_in": "r²SCAN", "starting_structure": "a calculated one from the Alexandria database"}, "values": {"plasma_frequency_eV": 3.35, "rms_fermi_velocity_1e5_m_per_s": 2.69, "resistivity_times_mean_free_path_1e-16_ohm_m2": 14.5, "lowest_plasma_frequency_eV": 2.77, "highest_plasma_frequency_eV": 3.6, "resistivity_times_mean_free_path_along_best_axis_1e-16_ohm_m2": 12.6, "resistivity_times_mean_free_path_along_worst_axis_1e-16_ohm_m2": 20.8, "spin_polarisation_of_current_percent": 35}, "ground_state": {"method": "r²SCAN", "program": "dft", "energy_above_hull_meV_per_atom": 47, "magnetic_order": "ferromagnetic"}, "notes_on_the_results": {"notes": ["The plasma frequency is 3.60 eV in the ab plane and 2.77 along c, with a root mean square of 3.35.", "The resistivity times λ is 12.6 × 10⁻¹⁶ Ω m² in the ab plane and 20.8 along c, with a harmonic mean of 14.5.", "The mean plasma frequency is 2.75 eV for the majority spin and 1.91 eV for the minority spin, which add in squares. In these sums the two spins have 0.17 and 0.65 states per eV and atom, with root-mean-square velocities of 4.88 and 1.72 × 10⁵ m/s. With one relaxation time, the current's spin polarisation is 35%, in favour of the majority spin."]}, "run_times": {"this_property": ["r²SCAN single point with band energies, 5 runs (12 atoms, 500 k-points, spin-polarised): from 20 s (bands at 132 k-points) to 2.0 min (bands at 320 k-points) on 16 vCPUs, summing to 4.1 min.", "BoltzTraP2, band interpolation and Boltzmann transport, 3 runs (12 atoms, 16 bands): from 6 s (58 irreducible k-points) to 7 s (396 irreducible k-points) on 4 vCPUs (AMD EPYC), summing to 19 s.", "Together these used 67 vCPU-minutes."]}}